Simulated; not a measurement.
{"what": "The passage of one C atom through monolayer 1H-MoS₂ with no defect.", "series": ["Non-metal atoms through monolayer 1H-MoS₂ with no defect (the atom changes)", "C atoms through openings in monolayer 1H-MoS₂ (the opening changes)", "C atoms through sheets with no defect (the sheet changes)"], "method": "Plane-wave PAW DFT in VASP 6.6.1, with Gaussian smearing of 0.01 eV, and a correction of the energy for the cell's dipole. Structures, and every value that names no other method, are from r²SCAN+rVV10 on Γ alone, at its own lattice constant. Structures, paths and vibrations are on quicker settings (450 eV, coarser grids and softer datasets), and the values under energies are single points at 500 eV. At each minimum and top the next lower total moment was tried too. So was the next higher, if the free guest and the empty sheet have that much, if moments were opposed, or if the gap for turning a spin was under 1.2 eV. Where a low-lying state had two or more unpaired electrons on separate atoms, one start with those opposed was tried as well. The values of HSE06+D3(BJ), rev-vdW-DF2, RPBE+D3(0) are single points at those structures, from r²SCAN+rVV10's lowest spin state and any of another total within 0.4 eV, and not their own minima or saddles. D3 is added by the library dftd3, with no three-body term. Each value under energies includes the change that r²SCAN+rVV10 gave on a shifted 2×2 k-mesh. The periodic cell is neutral, with one guest, and the sheet free-standing, with no substrate or field. Spin is collinear, with no spin–orbit coupling. Energies are static, with no zero-point or thermal terms, except where they say so.", "search": "The learned potential PET-MAD-S 1.6 proposed the structures: it dropped the atom on up to ten spots of each face (or of one, where they're alike) and put it at 16 random places in the sheet, all within 2.4 Å of the cell's middle, and relaxed 11 ways through, of which 2 had their minima relaxed in DFT. The minima and tops given here were then relaxed in r²SCAN+rVV10, with every atom free and the cell fixed, by our own optimiser. A hop's images were roughly relaxed across it, each with a spring to its proposed place, and its saddle was then converged with no spring. A saddle's order was tested only in the guest's own vibrations. The atom was also dropped on any of the usual sites that those lacked in r²SCAN+rVV10 itself, and straight over the potential's best landing if that lay within the sheet and no other drop had reached it. The path is the lowest over all those hops, which may be joined through copies by symmetry. Hops that looked far lower than the highest weren't climbed. No path was tried on which the atom stays behind in place of one of the sheet's, or carries one away, so a lower route may exist.", "lab_check": "This kind missed its only measured barrier: r²SCAN+rVV10 gives 4.2 eV for H through flat graphene, four times the 1.0 eV that one lab infers for it (Sun et al., arXiv:1912.09220), perhaps of another process. H's binding to graphene is within 3% of a value inferred from its lifetime on graphite, and Si's bond in graphene's vacancy within 4% of its imaged length. Six of seven observed sites or moments are right. The exception is H on h-BN, which is seen on B in a thin film, and here rests unbonded. Nothing is checked for the chalcogenides, or for a barrier at a defect.", "known_errors": "The search can miss a lower path or minimum. Two random cases that were searched again, harder and from another seed, gave the same within 1 meV, which is too few to say how often. The cell's size is still untested for atoms. The other functionals are at the main one's lattice constant, so part of their spread is strain. In graphene and h-BN, RPBE gains about 0.8 eV for each Å by which the sheet's bonds lengthen in all, which can be most of a low barrier, and rev-vdW-DF2 a third of that. ", "definitions": "A minimum counts if the guest has pulled none of the sheet's atoms from its place, or else only where no other was found. A landing is the lowest such one that an atom dropped from that side relaxed into, which can lie within the sheet, or any lower one on the paths at over 2.1 Å from the middle on that side, if the way from there has the same top. A barrier is the path's top over that landing, so it leaves out the energy to get away again afterwards. The binding energy is the free atom's and the empty sheet's, less that of the deepest minimum that counts, which needn't lie on the path. A height is over the sheet's middle plane, as that lies about the atom.", "empty_sheet": {"cell": "Mo27S54", "lattice_constant_A": 3.176, "faces_are_alike": true, "widest_straight_channel_radius_to_the_nuclei_A": 1.83, "cell_moment_muB": 0, "gap_between_the_cells_levels_at_Γ_eV": {"r²SCAN+rVV10": 1.78, "HSE06+D3(BJ)": 2.17}}, "free_atom_moment_muB": {"r²SCAN+rVV10": 2.0, "HSE06+D3(BJ)": 2.0, "rev-vdW-DF2": 2.0, "RPBE+D3(0)": 2.0}, "outcome": "A trap lies on the path, out of which the atom has to climb about 1.0 eV in r²SCAN+rVV10, more than the barrier from above. In r²SCAN+rVV10 the top lies 1.6 eV under the free atom, so the barrier and any rate are only those of moving between two bound sites, and not of getting free.", "energies": {"barrier_from_above_eV": {"r²SCAN+rVV10": 0.64, "HSE06+D3(BJ)": 0.7, "rev-vdW-DF2": 0.53, "RPBE+D3(0)": 0.57}, "binding_energy_eV": {"r²SCAN+rVV10": 2.72, "HSE06+D3(BJ)": 3.0, "rev-vdW-DF2": 3.13, "RPBE+D3(0)": 2.63}, "top_over_the_free_atom_eV": {"r²SCAN+rVV10": -1.62, "HSE06+D3(BJ)": -1.72, "rev-vdW-DF2": -1.81, "RPBE+D3(0)": -1.66}, "top_over_the_deepest_minimum_eV": {"r²SCAN+rVV10": 1.09, "HSE06+D3(BJ)": 1.27, "rev-vdW-DF2": 1.32, "RPBE+D3(0)": 0.97}}, "agreement": {"barrier_from_above": "The 4 functionals span 0.17 eV (27% of r²SCAN+rVV10's value), and agree on the sign.", "binding_energy": "The 4 functionals span 0.50 eV (18% of r²SCAN+rVV10's value), and agree on the sign.", "top_over_the_free_atom": "The 4 functionals span 0.19 eV (12% of r²SCAN+rVV10's value), and agree on the sign."}, "the_guest's_vibrations_per_cm": {"about": "Harmonic, and negative where imaginary. The sheet is held still, so the top's lowest, which is taken as the one along the path, can be real. Those under about 100, or 200 for H, are within the noise.", "at_the_landing_from_above": [655, 707, 713], "at_the_top": [-297, 572, 1036]}, "what_zero_point_energy_would_add_to_the_barrier_eV": -0.03, "landing_from_above": {"height_A": 1.51, "nearest_neighbours_A": {"S": [1.79, 1.79, 1.79], "Mo": [2.07]}, "moment_in_the_guest's_paw_sphere_muB": 0.01, "guest_bader_charge_e": -0.57, "largest_move_of_a_sheet_atom_A": 0.6, "cell_moment_muB": {"r²SCAN+rVV10": 2.0, "HSE06+D3(BJ)": 2.0, "rev-vdW-DF2": 2.0, "RPBE+D3(0)": 2.0}, "gap_between_the_cells_levels_at_Γ_eV": {"r²SCAN+rVV10": 0.99, "HSE06+D3(BJ)": 1.6}}, "deepest_minimum": {"height_A": 0.0, "nearest_neighbours_A": {"Mo": [2.03, 2.03, 2.03]}, "moment_in_the_guest's_paw_sphere_muB": 0.0, "guest_bader_charge_e": -0.61, "largest_move_of_a_sheet_atom_A": 0.2, "cell_moment_muB": 0, "gap_between_the_cells_levels_at_Γ_eV": {"r²SCAN+rVV10": 1.88, "HSE06+D3(BJ)": 2.27}}, "top_of_the_path": {"height_A": 1.56, "nearest_neighbours_A": {"S": [1.65, 1.69], "Mo": [2.06]}, "moment_in_the_guest's_paw_sphere_muB": 0.24, "guest_bader_charge_e": -0.82, "largest_move_of_a_sheet_atom_A": 0.66, "sheet_bonds_opened": ["Mo–S from 2.41 to 3.33 Å", "Mo–S from 2.41 to 2.97 Å"], "cell_moment_muB": {"r²SCAN+rVV10": 2.0, "HSE06+D3(BJ)": 2.0, "rev-vdW-DF2": 2.0, "RPBE+D3(0)": 2.0}, "gap_between_the_cells_levels_at_Γ_eV": {"r²SCAN+rVV10": 0.44, "HSE06+D3(BJ)": 0.94}, "energy_of_deforming_the_sheet_alone_eV": 3.34}, "lower_minimum_with_an_atom_of_the_sheet_out_of_its_place": {"under_the_deepest_that_counts_on_the_quicker_settings_eV": 1.74, "height_A": -1.24, "from_the_axis_A": 1.83, "nearest_neighbours_A": {"S": [1.62], "Mo": [2.2, 2.2, 2.2]}, "sheet_bonds_opened": ["Mo–S from 2.41 to 3.39 Å", "Mo–S from 2.41 to 3.39 Å", "Mo–S from 2.41 to 3.39 Å"]}, "path": {"about": "From above to below, in r²SCAN+rVV10 on the quicker settings and the coarser mesh. Energies count from the landing from above, and the images' include the smearing's entropy. Images are only roughly relaxed, on springs, and can lie a few per cent over a saddle. Of two humps in a hop that mirror each other only one was climbed.", "steps": [{"minimum_eV": 0.0, "height_A": 1.51, "nearest_neighbours_A": {"S": [1.79, 1.79, 1.79], "Mo": [2.07]}}, {"hop": "climbed", "top_eV": 0.65, "images_height_A": [1.51, 1.91, 1.86, 1.53, 1.56, 1.07], "images_eV": [0.0, 0.28, 0.21, 0.31, 0.65, 0.32], "images_cell_moment_muB": [2.0, 2.0, 2.0, 2.0, 2.0, 2.0], "its_dips_relaxed": [{"minimum_eV": 0.0, "height_A": 1.5, "nearest_neighbours_A": {"S": [1.79, 1.79, 1.79], "Mo": [2.07]}}]}, {"minimum_eV": 0.32, "height_A": 1.07, "nearest_neighbours_A": {"S": [1.69, 1.73], "Mo": [2.05, 2.33]}}, {"hop": "it gave no reliable top, but its images lie well under the highest hop's", "highest_image_eV": 0.33}, {"minimum_eV": 0.19, "height_A": 0.93, "nearest_neighbours_A": {"S": [1.73, 1.73], "Mo": [2.07]}}, {"hop": "climbed", "top_eV": 0.55, "images_height_A": [0.93, 0.85, 0.74, 0.33, 0.0], "images_eV": [0.19, 0.43, 0.55, -0.02, -0.37], "images_cell_moment_muB": [2.0, 2.0, 2.0, 0.0, 0.0]}, {"minimum_eV": -0.37, "height_A": 0.0, "nearest_neighbours_A": {"Mo": [2.03, 2.03, 2.03]}}, {"hop": "a copy of another by symmetry", "top_eV": 0.55, "images_height_A": [-0.0, -0.33, -0.74, -0.85, -0.93], "images_eV": [-0.37, -0.02, 0.55, 0.43, 0.19], "images_cell_moment_muB": [0.0, 0.0, 2.0, 2.0, 2.0]}, {"minimum_eV": 0.19, "height_A": -0.93, "nearest_neighbours_A": {"S": [1.73, 1.73], "Mo": [2.07]}}, {"hop": "it gave no reliable top, but its images lie well under the highest hop's", "highest_image_eV": 0.33}, {"minimum_eV": 0.32, "height_A": -1.07, "nearest_neighbours_A": {"S": [1.69, 1.73], "Mo": [2.05, 2.33]}}, {"hop": "a copy of another by symmetry", "top_eV": 0.65, "images_height_A": [-1.07, -1.56, -1.53, -1.86, -1.91, -1.51], "images_eV": [0.32, 0.65, 0.31, 0.21, 0.28, 0.0], "images_cell_moment_muB": [2.0, 2.0, 2.0, 2.0, 2.0, 2.0], "its_dips_relaxed": [{"minimum_eV": 0.0, "height_A": -1.5, "nearest_neighbours_A": {"S": [1.79, 1.79, 1.79], "Mo": [2.07]}}]}, {"minimum_eV": 0.0, "height_A": -1.51, "nearest_neighbours_A": {"S": [1.79, 1.79, 1.79], "Mo": [2.07]}}], "higher_paths_tops_eV": [0.75, 1.08]}, "structures": {"about": "Cartesian positions in Å, from r²SCAN+rVV10, of the guest and then of 24 of the sheet's atoms about its way.", "cell": [[14.29, 8.25, 0.0], [-14.29, 8.25, 0.0], [0.0, 0.0, 17.0]], "empty": ["Mo 3.17 1.83 0.00", "Mo 0.00 1.83 0.00", "S 1.59 0.92 1.56", "S 1.59 0.92 -1.56", "S 0.00 3.67 1.56", "S 0.00 3.67 -1.56", "Mo -3.18 -3.67 0.00", "S -1.59 -4.58 1.56", "S -1.59 -4.58 -1.56", "Mo 0.00 -3.67 0.00", "S 1.59 -4.58 1.56", "S 1.59 -4.58 -1.56", "Mo -1.59 -0.92 0.00", "S 0.00 -1.83 1.56", "S 0.00 -1.83 -1.56", "Mo 1.59 -0.92 0.00", "S 3.18 -1.83 1.56", "S 3.18 -1.83 -1.56", "Mo -4.76 -0.92 0.00", "S -3.18 -1.83 1.56", "S -3.18 -1.83 -1.56", "Mo -3.18 1.83 0.00", "S -1.59 0.92 1.56", "S -1.59 0.92 -1.56"], "landing_from_above": ["C -1.59 -0.92 1.47", "Mo 3.18 1.84 0.01", "Mo 0.00 1.82 -0.04", "S 1.58 0.91 1.53", "S 1.61 0.93 -1.57", "S -0.01 3.63 1.56", "S 0.02 3.69 -1.56", "Mo -3.17 -3.66 -0.04", "S -1.59 -4.58 1.53", "S -1.59 -4.61 -1.57", "Mo -0.01 -3.66 -0.04", "S 1.56 -4.55 1.56", "S 1.60 -4.61 -1.56", "Mo -1.59 -0.92 -0.60", "S -0.05 -1.81 1.68", "S 0.15 -1.92 -1.75", "Mo 1.58 -0.91 -0.04", "S 3.14 -1.82 1.56", "S 3.20 -1.83 -1.56", "Mo -4.76 -0.91 -0.04", "S -3.13 -1.81 1.68", "S -3.32 -1.92 -1.75", "Mo -3.18 1.82 -0.04", "S -1.59 0.86 1.68", "S -1.59 1.09 -1.75"], "deepest_minimum": ["C 0.00 0.00 0.00", "Mo 3.20 1.85 0.00", "Mo 0.00 2.03 0.00", "S 1.63 0.94 1.55", "S 1.63 0.94 -1.55", "S 0.00 3.76 1.62", "S 0.00 3.76 -1.62", "Mo -3.21 -3.68 0.00", "S -1.60 -4.59 1.56", "S -1.60 -4.59 -1.56", "Mo 0.00 -3.70 0.00", "S 1.60 -4.59 1.56", "S 1.60 -4.59 -1.56", "Mo -1.76 -1.02 0.00", "S 0.00 -1.88 1.55", "S 0.00 -1.88 -1.55", "Mo 1.76 -1.01 0.00", "S 3.26 -1.88 1.62", "S 3.26 -1.88 -1.62", "Mo -4.79 -0.94 0.00", "S -3.26 -1.88 1.62", "S -3.26 -1.88 -1.62", "Mo -3.20 1.85 0.00", "S -1.63 0.94 1.55", "S -1.63 0.94 -1.55"], "top_of_the_path": ["C -0.71 -0.87 1.62", "Mo 3.20 1.85 0.01", "Mo 0.00 1.79 0.04", "S 1.69 0.96 1.62", "S 1.59 0.87 -1.48", "S -0.02 3.65 1.57", "S 0.01 3.63 -1.53", "Mo -3.19 -3.66 -0.01", "S -1.64 -4.57 1.61", "S -1.53 -4.55 -1.49", "Mo 0.02 -3.66 0.15", "S 1.64 -4.63 1.64", "S 1.56 -4.55 -1.48", "Mo -1.81 -0.81 -0.13", "S 0.41 -2.00 2.05", "S 0.00 -1.81 -1.37", "Mo 1.66 -0.93 0.14", "S 3.31 -1.84 1.62", "S 3.16 -1.82 -1.50", "Mo -4.83 -0.92 -0.12", "S -3.30 -1.81 1.48", "S -3.26 -1.90 -1.68", "Mo -3.23 1.89 -0.13", "S -1.38 0.67 1.84", "S -1.60 1.02 -1.61"]}, "run_times": ["r²SCAN+rVV10 relaxations of the perfect sheet's unit in VASP, at eight lattice constants (3 atoms): 1,317 s on 8 vCPUs (AMD EPYC).", "r²SCAN+rVV10 relaxation in VASP, with any trials of other spin states, 12 runs (81 to 82 atoms): 344 to 11,795 s each on 32 vCPUs (AMD EPYC, Intel Xeon).", "a search for resting places and paths, by the learned potential PET-MAD-S 1.6 (82 atoms): 873 s on 8 vCPUs (Intel Xeon).", "r²SCAN+rVV10 relaxation of one image across its path, in VASP, 57 runs (82 atoms): 1,435 to 9,370 s each on 16 vCPUs (AMD EPYC, Intel Xeon).", "r²SCAN+rVV10 search for a saddle in VASP, with the guest's vibrations and any trials of other spin states there, 7 runs (82 atoms): 1,453 to 22,251 s each on 32 vCPUs (AMD EPYC, Intel Xeon).", "r²SCAN+rVV10 search for the lowest crossing of two spin states, in VASP, 6 runs (82 atoms): 3,836 to 18,257 s each on 32 vCPUs (AMD EPYC, Intel Xeon).", "r²SCAN+rVV10 search for a saddle in VASP, which didn't settle, 4 runs (82 atoms): 3,985 to 19,700 s each on 32 vCPUs (AMD EPYC).", "single points in VASP, with any trials of other spin states, by r²SCAN+rVV10, rev-vdW-DF2, RPBE+D3(0), 4 runs (81 to 82 atoms): 3,382 to 25,465 s each on 16 vCPUs (AMD EPYC).", "single points in VASP, with any trials of other spin states, by r²SCAN+rVV10, HSE06+D3(BJ), 4 runs (81 to 82 atoms): 1,816 to 17,471 s each on 32 vCPUs (AMD EPYC, Intel Xeon).", "single points in VASP, with any trials of other spin states, by r²SCAN+rVV10 (81 atoms): 3,934 s on 16 vCPUs (AMD EPYC).", "the guest's vibrations by finite differences, in r²SCAN+rVV10, in VASP (82 atoms): 4,478 s on 16 vCPUs (AMD EPYC).", "single points in VASP, with any trials of other spin states, by r²SCAN+rVV10, rev-vdW-DF2, RPBE+D3(0) (1 atoms): 665 s on 8 vCPUs (Intel Xeon).", "single points in VASP, with any trials of other spin states, by r²SCAN+rVV10, HSE06+D3(BJ) (1 atoms): 413 s on 8 vCPUs (AMD EPYC).", "single points in VASP, with any trials of other spin states, by r²SCAN+rVV10 (1 atoms): 150 s on 8 vCPUs (AMD EPYC)."]}